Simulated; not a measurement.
{"formula": "Rb2CeUTe4", "space_group": "P2/m", "property": "a calculation that gave no result", "of": {"calculation": "an absorption spectrum", "settings": {"gap": "HSE06", "wavelength": 589, "thickness": 500}}, "method": {"name": "an absorption spectrum, for the crystal as relaxed in r²SCAN+rVV10", "program": "dft"}, "notes": ["The remaining notes are on the crystal's structure and ground state.", "r²SCAN leaves the 4f electron of trivalent Ce at the Fermi level, which can make an insulator a metal. A partly filled 4f shell has several states in r²SCAN, and a calculation can end in one that is up to 0.1 eV per atom above the lowest.", "A partly filled 5f shell has several states in r²SCAN, and a calculation can end in one that is up to 0.1 eV per atom above the lowest, with another gap and another ranking of the magnetic orders.", "The ground state's moments on uranium are the spins alone, without the orbital moments that spin–orbit coupling brings. The real moments on uranium, and their order, may be quite different, or they may vanish.", "Beside the open 4f shell of trivalent Ce, Eu or Yb, the gap in r²SCAN+rVV10 usually opens at the 4f levels, and was 4 to 8 times too narrow in our tests on five oxides.", "r²SCAN+rVV10 can choose the wrong magnetic order, or give one to a crystal that really has none."], "caution": "The crystal's structure or ground state is in some doubt; see the notes after the results.", "structure": {"cell": {"a": 8.049, "b": 4.653, "c": 8.84, "beta": 107.64}, "sites": [["Rb", "1a", 0, 0, 0], ["Rb", "1e", 0.5, 0.5, 0], ["Ce", "1f", 0, 0.5, 0.5], ["U", "1g", 0.5, 0, 0.5], ["Te", "2m", 0.2382, 0, 0.7084], ["Te", "2n", 0.2658, 0.5, 0.2925]], "relaxed_in": "r²SCAN+rVV10", "starting_structure": "a calculated one from the Alexandria database"}, "ground_state": {"method": "r²SCAN+rVV10", "program": "dft", "energy_above_hull_meV_per_atom": 6, "magnetic_order": "ferromagnetic", "kind_of_order_is_decided_in_this_method": false}, "notes_on_the_results": {"notes": ["The electrons settled in another state when the spectrum was calculated.", "The remaining notes are on the crystal's structure and ground state.", "The magnetic order is undecided, since the states that were compared may fill their orbitals differently."]}, "run_times": {"this_calculation": ["r²SCAN+rVV10 single point with independent-particle optics (8 atoms, 140 k-points, 1 k-point for the optics, 36 empty bands, spin-polarised): 4.5 min on 16 vCPUs (Intel Xeon)."]}}